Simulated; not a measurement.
{"formula": "BaCa(O2)2", "space_group": "P-1", "property": "band gap under pressure", "method": {"name": "r²SCAN, from cells of slightly less and more volume with the shape and atoms relaxed, at 0 K", "program": "dft", "known_error": "In our tests of r²SCAN on nine mostly stiff crystals without moments, the gap's dE/d ln V was on average 1.0 eV from the measured one and its dE/dP 7 meV per GPa, though a soft crystal's error per GPa can be many times that."}, "notes": ["The remaining notes are on the crystal's structure and ground state.", "The gap in r²SCAN is typically 20 to 30% too narrow, by our tests."], "values": {"gap_slope_with_pressure_meV_per_GPa": 36.4, "gap_slope_with_log_volume_eV": -2.97, "least_direct_gap_slope_with_log_volume_eV": -2.97, "hydrostatic_bulk_modulus_GPa": 81.5}, "structure": {"cell": {"a": 3.963, "b": 4.114, "c": 5.643, "alpha": 88.51, "beta": 87.45, "gamma": 80.05}, "sites": [["Ba", "1a", 0, 0, 0], ["Ca", "1h", 0.5, 0.5, 0.5], ["O", "2i", 0.0641, 0.1594, 0.4968], ["O", "2i", 0.4251, 0.4318, 0.8997]], "relaxed_in": "r²SCAN", "starting_structure": "a calculated one from the Open Quantum Materials Database"}, "ground_state": {"method": "r²SCAN", "program": "dft", "energy_above_hull_meV_per_atom": 72, "band_gap_eV": 3.11, "magnetic_order": "none"}, "notes_on_the_results": {"notes": ["With 2% less and more volume (steps of 0.02 in ln V), and the shape and atoms relaxed, the pressure changes by +1.70 and −1.56 GPa, which is a bulk modulus of 81.5 GPa. Each 1% of volume changes a by 0.34%, b by 0.37% and c by 0.27%, and the angles too.", "The r²SCAN gap changes by +61 meV when squeezed and by −58 meV when stretched, so dE/d ln V is −2.97 eV and dE/dP is 36.4 meV per GPa.", "The gap stays direct, so the least direct gap has nearly the same slope."]}, "run_times": {"this_property": ["r²SCAN relaxation in a fixed cell, 9 runs (6 atoms, 420 k-points): from 7 s (1 step) to 16 s (2 steps) on 16 vCPUs (AMD EPYC), summing to 1.8 min.", "r²SCAN single point with band energies, 3 runs (6 atoms, 100 k-points, bands at 143 k-points): 12 to 14 s each on 4 vCPUs (AMD EPYC), summing to 39 s.", "Together these used 31 vCPU-minutes."]}}